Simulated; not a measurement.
{"material": "amorphous SiO₂/largely crystalline HfO₂ with an oxide layer of 75% Lu and 25% P", "family": "dipole layers between amorphous silica and largely crystalline hafnia", "design": {"dopant": "Lu", "codopant": "P", "share": 25}, "added_cations_1e14_per_cm2": {"Lu": 5.44, "P": 1.81}, "method": "Learned potentials made this structure. NEP89 quenched the two films, and PET-MAD relaxed them, and then, with every mass set to 25 u, melted the middle of the stack at 5000 K, held it at 3200 K for 4.5 ps, cooled it to 1400 K in 9 ps and then to 100 K, and relaxed it. r²SCAN at 500 eV (PAW, Γ point, dipole correction) then relaxed it for up to 12 steps, towards 0.12 eV/Å. Atoms tagged 0 stayed where the potentials put them, and those tagged 2 moved as one body. The undoped stacks' and crystalline oxides' values were calculated beforehand in the DFT code, with the same PAW files. A threshold shift is the vacuum step of a blank, which is the same stack with a layer of HfO₂, less this stack's. In trials with P alone, no chain of bonds joined the silica to the hafnia in 3 of 16 cells. The shift of such a cell is that of two separate faces with the oxide between them, and not of a bonded gate stack.", "check_against_measurements": "This method missed its check: for six elements, differences between mean shifts were 0.32 V off, where 0.25 was allowed and predicting no change gives 0.44. That supports a large change's direction, and not its size. The other quantities are unchecked. No measured shift was compared for Lu. No measured shift was compared for P.", "limits": "There is no silicon channel, gate metal or fixed charge, and the layer was put at the interface by hand. The potentials have no explicit long-range electrostatics. PET-MAD's energies favour large dipoles more than r²SCAN's do, so it probably exaggerates differences between layers. The slab's free faces can set its gap. The melt's height is fixed by an assumed volume for each oxide, which the added thickness mostly repeats.", "note": "This is one small glass. Its step scatters from glass to glass by 0.6 to 1.2 V, depending on the layer, so only the mean of many is a prediction. A state's shares are as the DFT code divides it among the atoms, and another division would give other shares.", "zero_of_the_shifts": "The blank only adds HfO₂ to HfO₂, which should shift nothing, yet its vacuum step lies 0.26 ± 0.05 V from that of the stack with no layer, for an unknown cause. So the zero of these shifts is unsure by about that much, and those from the blank were mostly more negative than the measured ones.", "threshold_shift_of_all_cells_V": {"mean": -0.301, "standard_error": 0.088, "cells": 125, "mean_from_the_stack_with_no_layer": -0.046}, "r2SCAN": {"vacuum_step_hafnia_less_silica_eV": -1.074, "slab_gap_eV": 4.416, "highest_filled_state_shares": {"Si": 0.01, "O": 0.86, "Hf": 0.01, "Lu": 0.11, "P": 0.0}, "lowest_empty_state_shares": {"Si": 0.0, "O": 0.4, "Hf": 0.55, "Lu": 0.05, "P": 0.0}, "threshold_shift_V": -0.759, "largest_force_left_eV_per_angstrom": 0.544, "dopants": {"Lu": {"effective_coordination_number": 5.09, "oxygen_bond_angstrom": 2.191, "share_of_its_oxygens_on_Si": 0.58, "share_of_its_oxygens_on_Hf": 0.33}, "P": {"effective_coordination_number": 3.96, "oxygen_bond_angstrom": 1.533, "share_of_its_oxygens_on_Si": 0.75, "share_of_its_oxygens_on_Hf": 0.0}}, "Si_O_Si_bridges": 36, "oxygens_on_one_Si": 25, "O_O_bonds": 0}, "structure_from_the_learned_potentials": {"cell_angstrom": [10.5, 10.5, 30.0], "elements": "Si O O O O Si O Si O O O O O O O O Si O O O O Si Si O Si Si Si Si O O O O O O O O O Si O O O Si Si O O O Si O Si Si Si Si O O Si O O O O O O O Si Si O O Si Si O Si O O Hf O O O Hf O O Hf O Hf Hf Hf O O O Hf Hf Hf O O O O O O O O O O O Hf O Hf Hf O O O Hf Hf O Hf O Hf O O O O O Hf Hf O O O O O Hf O O O O Hf Hf O Hf O O O O O O O Hf Hf Lu Lu Lu O Lu P O O O Lu O O P O O O O O Lu O O O", "tags": "1111100110011010000000000111011101111111110010011001101101101011000000012121111111212112121212121221222211211111112122222122211122122111222212221111111111111111111111", "positions_angstrom": [[2.73, 0.089, 11.445], [8.37, 5.341, 11.316], [1.013, 3.811, 14.716], [5.986, 4.118, 11.897], [4.104, 0.237, 10.608], [8.188, 0.898, 7.111], [1.486, 5.811, 5.462], [6.736, 5.359, 11.145], [3.049, 6.801, 12.358], [5.612, 6.841, 7.458], [10.018, 4.666, 8.721], [10.218, 3.471, 11.291], [9.239, 3.341, 15.728], [2.063, 1.444, 8.082], [8.828, 9.024, 10.642], [3.98, 1.221, 6.133], [5.26, 0.381, 6.704], [0.76, 6.857, 7.777], [5.217, 0.581, 8.305], [10.128, 4.132, 6.215], [8.543, 2.496, 7.438], [6.962, 6.324, 8.257], [1.515, 7.2, 6.371], [6.756, 0.891, 6.299], [4.861, 9.972, 9.413], [2.092, 5.616, 11.527], [9.455, 2.053, 10.979], [8.018, 2.262, 15.328], [9.312, 0.175, 6.137], [2.874, 0.462, 14.924], [6.074, 6.663, 11.857], [8.069, 8.228, 15.793], [3.102, 7.544, 6.585], [9.957, 9.528, 13.581], [0.464, 5.864, 11.951], [0.171, 8.815, 16.723], [6.266, 9.436, 10.067], [1.692, 5.321, 19.811], [1.578, 10.395, 10.325], [10.285, 1.53, 9.658], [6.476, 5.475, 9.547], [2.612, 3.838, 15.232], [1.259, 4.335, 6.175], [4.125, 8.691, 8.72], [1.81, 5.844, 9.928], [7.865, 5.227, 7.392], [2.407, 1.551, 6.452], [2.978, 4.403, 11.953], [3.909, 8.805, 16.26], [0.943, 5.465, 8.598], [9.067, 4.085, 7.47], [7.777, 9.166, 9.451], [7.446, 10.371, 12.985], [0.387, 9.993, 8.001], [8.955, 0.26, 13.464], [1.479, 3.739, 19.748], [1.448, 0.438, 5.756], [7.888, 2.153, 10.763], [2.771, 9.259, 12.329], [7.754, 7.709, 8.69], [9.683, 1.244, 12.387], [8.077, 10.421, 8.456], [9.703, 4.794, 12.006], [2.624, 8.062, 13.39], [0.643, 8.482, 5.818], [5.111, 9.277, 6.38], [0.287, 9.986, 6.378], [4.492, 8.036, 7.263], [2.027, 2.975, 5.718], [0.948, 0.635, 9.002], [1.867, 4.512, 7.678], [4.789, 0.99, 13.267], [8.387, 9.758, 23.0], [0.435, 9.864, 20.584], [4.506, 9.751, 24.486], [5.281, 6.807, 19.803], [2.017, 10.121, 19.235], [6.679, 5.27, 16.984], [7.108, 2.095, 16.68], [6.396, 7.08, 16.371], [2.279, 5.764, 18.348], [3.465, 7.266, 18.792], [0.552, 0.996, 24.096], [2.882, 2.904, 18.596], [7.272, 1.009, 22.716], [8.288, 6.476, 20.904], [1.75, 8.05, 19.616], [5.804, 1.004, 24.11], [7.047, 8.143, 20.018], [3.144, 6.242, 23.005], [4.569, 4.084, 18.599], [1.697, 9.744, 24.524], [3.438, 2.82, 14.22], [4.506, 6.246, 24.487], [3.004, 5.868, 20.711], [1.699, 6.241, 24.524], [4.428, 7.32, 16.954], [6.952, 6.258, 24.538], [1.702, 2.743, 24.523], [0.251, 5.89, 20.28], [4.556, 4.502, 22.522], [0.554, 7.995, 24.101], [4.552, 0.999, 22.524], [0.554, 4.494, 24.1], [4.768, 0.95, 20.44], [9.095, 7.889, 18.998], [4.509, 2.754, 24.479], [8.823, 2.629, 20.861], [6.822, 3.634, 18.104], [10.334, 7.949, 20.52], [5.893, 6.918, 14.484], [9.604, 0.848, 20.134], [8.553, 0.297, 18.426], [8.945, 4.569, 20.281], [9.799, 1.008, 22.513], [6.821, 4.402, 20.076], [9.804, 8.003, 22.517], [4.557, 7.994, 22.528], [9.757, 9.758, 24.471], [5.803, 4.504, 24.112], [8.39, 6.258, 23.005], [6.89, 8.43, 18.035], [7.274, 8.006, 22.72], [6.952, 2.755, 24.532], [6.949, 9.755, 24.529], [8.437, 9.549, 20.886], [4.926, 4.756, 20.443], [3.253, 10.055, 20.808], [2.026, 0.994, 22.709], [9.758, 6.252, 24.478], [3.853, 2.844, 20.775], [8.388, 2.758, 23.001], [3.142, 9.745, 23.007], [5.871, 9.814, 19.913], [8.952, 9.084, 17.434], [2.478, 1.297, 12.499], [9.801, 4.506, 22.516], [2.03, 7.993, 22.715], [7.274, 4.511, 22.721], [2.026, 4.494, 22.71], [0.797, 1.236, 19.047], [9.76, 2.754, 24.473], [5.805, 8.001, 24.114], [3.142, 2.746, 23.002], [10.18, 8.17, 11.951], [6.956, 8.156, 13.109], [6.33, 0.216, 17.827], [8.824, 0.88, 15.002], [10.066, 7.732, 14.995], [3.413, 1.296, 13.83], [6.082, 1.876, 19.141], [2.965, 9.069, 17.613], [3.559, 1.016, 18.729], [4.586, 5.337, 13.19], [8.748, 4.011, 18.46], [2.548, 3.21, 16.712], [10.098, 4.369, 14.974], [3.383, 8.304, 14.789], [1.117, 7.7, 13.626], [7.201, 2.751, 14.072], [5.234, 9.696, 16.256], [3.361, 5.196, 14.947], [6.463, 1.959, 12.321], [10.132, 5.679, 15.685], [9.419, 4.493, 13.587], [8.8, 7.282, 13.16]]}, "structure_after_r2SCAN": {"cell_angstrom": [10.5, 10.5, 30.0], "elements": "Si O O O O Si O Si O O O O O O O O Si O O O O Si Si O Si Si Si Si O O O O O O O O O Si O O O Si Si O O O Si O Si Si Si Si O O Si O O O O O O O Si Si O O Si Si O Si O O Hf O O O Hf O O Hf O Hf Hf Hf O O O Hf Hf Hf O O O O O O O O O O O Hf O Hf Hf O O O Hf Hf O Hf O Hf O O O O O Hf Hf O O O O O Hf O O O O Hf Hf O Hf O O O O O O O Hf Hf Lu Lu Lu O Lu P O O O Lu O O P O O O O O Lu O O O", "tags": "1111100110011010000000000111011101111111110010011001101101101011000000012121111111212112121212121221222211211111112122222122211122122111222212221111111111111111111111", "positions_angstrom": [[2.646, -0.046, 11.453], [8.357, 5.246, 11.173], [0.957, 3.821, 14.371], [5.967, 4.068, 11.824], [4.104, 0.051, 10.738], [8.188, 0.898, 7.111], [1.486, 5.811, 5.462], [6.731, 5.293, 11.06], [2.987, 6.761, 12.29], [5.612, 6.841, 7.458], [10.018, 4.666, 8.721], [10.192, 3.412, 11.35], [9.31, 3.15, 15.572], [2.063, 1.444, 8.082], [8.857, 9.012, 10.637], [3.98, 1.221, 6.133], [5.26, 0.381, 6.704], [0.76, 6.857, 7.777], [5.217, 0.581, 8.305], [10.128, 4.132, 6.215], [8.543, 2.496, 7.438], [6.962, 6.324, 8.257], [1.515, 7.2, 6.371], [6.756, 0.891, 6.299], [4.861, 9.972, 9.413], [2.068, 5.538, 11.492], [9.44, 2.001, 11.017], [7.946, 2.261, 15.239], [9.312, 0.175, 6.137], [2.761, 0.339, 15.016], [6.114, 6.618, 11.754], [7.798, 8.315, 15.417], [3.102, 7.544, 6.585], [9.837, 9.444, 13.602], [0.451, 5.792, 11.91], [-0.159, 8.948, 16.49], [6.28, 9.453, 10.052], [1.332, 5.827, 19.488], [1.609, 10.408, 10.253], [10.283, 1.502, 9.69], [6.428, 5.414, 9.479], [2.482, 3.879, 15.082], [1.259, 4.335, 6.175], [4.125, 8.691, 8.72], [1.814, 5.839, 9.909], [7.865, 5.227, 7.392], [2.407, 1.551, 6.452], [2.98, 4.339, 11.899], [3.607, 9.437, 15.887], [0.943, 5.465, 8.598], [9.067, 4.085, 7.47], [7.795, 9.165, 9.453], [7.378, 10.365, 12.897], [0.387, 9.993, 8.001], [8.864, 0.195, 13.454], [1.013, 4.262, 19.536], [1.448, 0.438, 5.756], [7.877, 2.065, 10.763], [2.179, 9.079, 12.18], [7.754, 7.709, 8.69], [9.67, 1.177, 12.429], [8.077, 10.421, 8.456], [9.653, 4.778, 11.975], [2.464, 7.948, 13.342], [0.643, 8.482, 5.818], [5.111, 9.277, 6.38], [0.287, 9.986, 6.378], [4.492, 8.036, 7.263], [2.027, 2.975, 5.718], [0.948, 0.635, 9.002], [1.867, 4.512, 7.678], [4.747, 0.866, 13.416], [8.06, 10.216, 22.671], [0.134, 10.354, 20.222], [4.179, 10.209, 24.157], [4.975, 7.248, 19.439], [1.757, 10.543, 18.935], [6.318, 5.617, 16.748], [6.896, 2.409, 16.464], [6.029, 7.409, 16.151], [1.908, 6.221, 18.012], [3.129, 7.71, 18.432], [0.225, 1.454, 23.768], [2.385, 3.21, 18.506], [6.944, 1.467, 22.388], [7.961, 6.953, 20.556], [1.422, 8.514, 19.278], [5.476, 1.462, 23.781], [6.77, 8.569, 19.658], [2.817, 6.7, 22.677], [4.196, 4.437, 18.361], [1.37, 10.202, 24.195], [3.326, 2.663, 14.32], [4.179, 6.703, 24.159], [2.672, 6.331, 20.373], [1.371, 6.699, 24.196], [4.135, 7.835, 16.683], [6.624, 6.715, 24.209], [1.374, 3.2, 24.195], [-0.102, 6.426, 19.946], [4.229, 4.959, 22.194], [0.227, 8.452, 23.772], [4.225, 1.457, 22.196], [0.226, 4.952, 23.771], [4.478, 1.362, 20.161], [8.757, 8.423, 18.628], [4.182, 3.211, 24.15], [8.51, 3.082, 20.534], [6.508, 4.001, 17.869], [9.972, 8.454, 20.16], [5.658, 7.024, 14.266], [9.313, 1.313, 19.795], [8.343, 0.718, 18.092], [8.658, 5.021, 19.945], [9.472, 1.466, 22.184], [6.517, 4.877, 19.759], [9.476, 8.46, 22.188], [4.229, 8.451, 22.199], [9.429, 10.215, 24.142], [5.476, 4.962, 23.783], [8.062, 6.715, 22.677], [6.61, 8.888, 17.663], [6.947, 8.463, 22.391], [6.625, 3.213, 24.203], [6.622, 10.213, 24.2], [8.149, 10.017, 20.557], [4.598, 5.225, 20.092], [2.958, 10.465, 20.521], [1.698, 1.452, 22.38], [9.43, 6.71, 24.15], [3.43, 3.233, 20.489], [8.06, 3.216, 22.672], [2.815, 10.203, 22.678], [5.588, 10.231, 19.632], [8.618, 9.542, 16.924], [2.461, 1.112, 12.586], [9.474, 4.964, 22.188], [1.702, 8.45, 22.387], [6.947, 4.968, 22.393], [1.698, 4.951, 22.382], [0.656, 1.78, 18.785], [9.432, 3.212, 24.144], [5.478, 8.459, 23.786], [2.815, 3.203, 22.673], [10.252, 8.17, 11.945], [7.017, 8.116, 13.027], [6.033, 0.615, 17.605], [8.605, 0.743, 15.065], [9.851, 7.538, 14.993], [3.359, 1.189, 13.9], [5.821, 2.301, 18.93], [2.658, 9.542, 17.284], [3.327, 1.404, 18.449], [4.619, 5.387, 13.084], [8.441, 4.409, 18.143], [2.178, 3.457, 16.591], [10.057, 4.281, 14.849], [3.398, 8.517, 14.482], [1.038, 7.466, 13.79], [7.286, 2.659, 13.867], [5.033, 10.159, 15.981], [3.323, 5.163, 14.763], [6.372, 1.858, 12.22], [10.092, 5.505, 15.703], [9.255, 4.532, 13.546], [8.832, 7.156, 13.031]]}, "run_times": ["melt and quench of 2 cells with the learned potential PET-MAD, 64 runs (166 atoms): 4,031 to 7,036 s each on 4 vCPUs (AMD EPYC).", "r²SCAN relaxation, 126 runs (166 atoms): 109 to 1,159 s each on 16 vCPUs (AMD EPYC, Intel Xeon).", "HSE06 single point, 4 runs (166 atoms): 487 to 1,197 s each on 16 vCPUs (AMD EPYC, Intel Xeon)."]}